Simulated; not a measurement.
{"subject": "Diffusion of one Cu adatom at a B step (with a triangular microfacet), with Ge in every second site of its edge, of Cu(111)", "series": ["Cu adatoms at a B step (with a triangular microfacet) of Cu(111), with a solute in its edge, in which the solute changes"], "substrate": "The cell has Cu₉₄Ge₂ and one adatom, in 10.07 × 11.81 Å at 90°, and is 24.2 Å high. It was cut from the fcc crystal (a = 3.561 Å in r²SCAN+rVV10), with close-packed rows along x, and its lowest 48 atoms are held. The slab is the vicinal (3 3 2) face, whose straight steps have no kinks and lie only five or six rows apart. The added element's arrangement is a chosen model, and wasn't compared with others, such as mixed, clustered or misfitted ones. The clean slab was relaxed in each semilocal method, also from one random shake, which found nothing lower by over 0.02 eV. No other reconstruction was tried, whatever the real face does.", "method": {"r²SCAN+rVV10": "Plane-wave PAW in the DFT code, with a cutoff of 450 eV (the middle of a smooth one), 3 × 3 k-points centred on Γ, Gaussian smearing of 0.15 eV extrapolated to zero, and a dipole correction. Sites and saddles were run without spin, unless a test of each found a lower magnetic state. Each site and saddle is converged to 0.03 eV/Å on DFT's own forces, and each saddle's DFT curvature along its path is negative or nearly zero, unless a doubt says otherwise. Forces had an SCF tolerance of 1e-6 eV an atom, which is looser than the default. Each energy had the default, and the program's search for lower electronic states.", "PBEsol": "Converged in the same way at its own lattice constant (+0.1%), with a cutoff of 420 eV. Its points began at r²SCAN+rVV10's, and it had no search of its own for other sites or paths.", "RPBE": "Converged in the same way at its own lattice constant (+3.2%), with a cutoff of 420 eV. Its points began at r²SCAN+rVV10's, and it had no search of its own for other sites or paths.", "search": "The learned potential PET-MAD-S v1.6.0, corrected to this case's 41 r²SCAN+rVV10 points, proposed the structures. From 23 unlike places it found 9 sites and traced 9 paths between sites, and 6 exchanges with one surface atom, of which DFT followed the lowest if it came within about 0.6 eV of the hops. Every energy here is DFT's, but which sites a saddle joins, and the stability of each point in other directions, rest on that corrected potential.", "left_out": "The energies have no zero-point or thermal part, and no spin–orbit coupling. The cell is neutral, and the surface has no defects but those named."}, "known_errors": ["Against 5 measured barriers along steps, r²SCAN+rVV10's median error is 35% (0.27 eV), and against 10 measured Ehrlich–Schwoebel barriers it is 0.15 eV (120% of their mean size), with 0.68 eV the worst. PBEsol's are 39% and 136%, and RPBE's 30% and 98%. Always guessing the median measured value would err by 18% and 0.05 eV (44%), so both miss our marks. It was noticed afterwards that one measured descent probably counts from a trap at the step's brink. Counted so, r²SCAN+rVV10's median error falls to 0.10 eV (85%), which still misses. Real steps have kinks, at which descent can be easier. On flat faces, mostly of metals, r²SCAN+rVV10's barriers have a median error of 26% against 87 measurements, which misses our mark of 20%.", "Against 26 measured adsorption energies of metal atoms, nearly all on metals, r²SCAN+rVV10's median error is 26% (0.53 eV; always guessing the measured median gives 15%), and it binds too strongly in 21. That misses our mark of 10%.", "A harder search from other starts, begun on another potential, was made for 7 random cases of this sort (1 slower one had not ended, and may do worse). It changed none of 27 barriers by over 0.03 eV, and 1 more had a value in only one of the searches. Rearranged structures are only met by chance, and it met one over 0.1 eV below the usual search's lowest in none of those cases.", "In 4 random cases at steps, one more layer with a finer k-mesh and more vacuum changed barriers by a mean of 0.02 eV (4% of their mean size) and at most 0.05 eV, and adsorption energies by a mean of 0.01 eV (1% or less of their mean size) and at most 0.01 eV. It changed one case's Ehrlich–Schwoebel barriers by more, from +0.09 to -0.06 eV by a hop, and from -0.07 to -0.16 by exchange. Wider terraces weren't tried. "], "meanings": "An adsorption energy is from the clean slab and the free atom, and is negative where the atom binds. The terrace's hop runs along the step, between the first and second rows behind the edge's own. A barrier for descending counts from the lowest site at the brink, or from the terrace's if the brink has none. An Ehrlich–Schwoebel barrier is the descent's saddle less that of the terrace's hop. In an exchange the adatom takes the place of an atom of the edge, and pushes it out to the step's foot. Exchange on the terrace and along the foot isn't covered, though on some (100) faces it is the terrace's easier move.", "energies_eV": {"barrier for hopping on the terrace": {"r²SCAN+rVV10": 0.105, "PBEsol": 0.1, "RPBE": 0.102}, "barrier for hopping along the step's foot": {"r²SCAN+rVV10": 0.427, "PBEsol": 0.411, "RPBE": 0.343}, "barrier for descending by a hop": {"r²SCAN+rVV10": 0.437, "PBEsol": 0.431, "RPBE": 0.308}, "Ehrlich–Schwoebel barrier, by a hop": {"r²SCAN+rVV10": 0.583, "PBEsol": 0.544, "RPBE": 0.399}, "barrier for descending by exchange": {"r²SCAN+rVV10": 0.056, "PBEsol": 0.057, "RPBE": 0.087}, "Ehrlich–Schwoebel barrier, by exchange": {"r²SCAN+rVV10": 0.203, "PBEsol": 0.17, "RPBE": 0.177}, "energy at the step's foot, from the terrace": {"r²SCAN+rVV10": -0.585, "PBEsol": -0.587, "RPBE": -0.402}, "adsorption energy at the step's foot": {"r²SCAN+rVV10": -3.734, "PBEsol": -3.678, "RPBE": -2.713}}, "agreement_between_methods": ["The barrier for hopping along the step's foot spans 0.084 eV among these 3 methods, or 21% of their mean size.", "The adsorption energy at the step's foot spans 1.021 eV among these 3 methods, or 30% of their mean size.", "Of descent by a hop and descent by exchange, descent by exchange is lower in r²SCAN+rVV10, PBEsol and RPBE.", "They agree on the sign of each energy that more than one of them gives."], "rates_per_second": {"about": "At 25, 100, 250 and 400 °C, for crossing one copy of that saddle from the site that its barrier counts from, by transition-state theory with no tunnelling or recrossing. Every method takes r²SCAN+rVV10's prefactors, which treat the adatom alone, on a held slab, as a quantum harmonic oscillator. The prefactors haven't been checked against measurements, and an error of 0.1 eV in a barrier changes a rate 49-fold at 25 °C and 5.6-fold at 400 °C.", "hopping on the terrace": {"prefactor": "2.1e12, 2.1e12, 2.1e12, 2.1e12 (from vibrations of 2.6, 2.9 and 5.8 THz at the site, and 3.5 and 5.8 THz across the saddle)", "note": "The barrier is under 3 kT from 250 °C in r²SCAN+rVV10, PBEsol and RPBE. The motion is then no longer by separate hops, and the rate is only a scale.", "r²SCAN+rVV10": "3.6e10, 8.2e10, 2.1e11, 3.5e11", "PBEsol": "4.4e10, 9.6e10, 2.3e11, 3.8e11", "RPBE": "4.0e10, 9.0e10, 2.2e11, 3.7e11", "fastest_over_slowest": "1.2, 1.2, 1.1, 1.1"}, "hopping along the step's foot": {"prefactor": "2.5e12, 2.5e12, 2.5e12, 2.5e12 (from vibrations of 2.9, 4.5 and 5.2 THz at the site, and 4.7 and 5.6 THz across the saddle)", "r²SCAN+rVV10": "1.5e5, 4.3e6, 1.9e8, 1.6e9", "PBEsol": "2.8e5, 7.0e6, 2.8e8, 2.1e9", "RPBE": "4.0e6, 5.8e7, 1.2e9, 6.8e9", "fastest_over_slowest": "26, 14, 6.4, 4.3"}, "descending by a hop": {"prefactor": "2.2e12, 2.2e12, 2.2e12, 2.2e12 (from vibrations of 2.6, 3.1 and 5.7 THz at the site, and 3.7 and 5.6 THz across the saddle)", "r²SCAN+rVV10": "9.0e4, 2.7e6, 1.4e8, 1.2e9", "PBEsol": "1.1e5, 3.3e6, 1.5e8, 1.3e9", "RPBE": "1.4e7, 1.5e8, 2.4e9, 1.1e10", "fastest_over_slowest": "1.5e2, 55, 17, 9.2"}, "descending by exchange": {"prefactor": "2.1e12, 2.1e12, 2.1e12, 2.1e12 (assumed to be that for hopping on the terrace, so these rates may be tenfold off or more)", "note": "The barrier is under 3 kT from 25 °C in r²SCAN+rVV10 and PBEsol, and from 100 °C in RPBE. The motion is then no longer by separate hops, and the rate is only a scale.", "r²SCAN+rVV10": "2.4e11, 3.8e11, 6.2e11, 8.2e11", "PBEsol": "2.3e11, 3.6e11, 6.0e11, 8.0e11", "RPBE": "7.3e10, 1.4e11, 3.1e11, 4.8e11", "fastest_over_slowest": "3.3, 2.6, 2, 1.7"}}, "sites_and_saddles_in_r²SCAN+rVV10": {"terrace site": {"nearest_neighbours_A": "1 Cu at 2.33, 2 Cu at 2.36", "distance_beyond_the_edge's_row_A": -2.96, "height_over_the_edge's_row_A": 1.83, "most_displaced_atom_of_the_slab": "Cu, by 0.05 Å", "adatom's_Bader_charge_e": 0.05, "adatom's_Hirshfeld_moment_muB": 0.0, "change_in_the_work_function_eV": -0.31, "atoms_around_the_adatom_A": "Cu 0.00 0.00 0.00; Cu 0.00 -1.06 -2.07; Cu 1.28 1.11 -1.64; Cu -1.28 1.11 -1.64; Cu 2.51 -1.03 -2.01; Cu -2.51 -1.03 -2.01; Cu 0.00 3.23 -1.28; Cu 1.26 0.05 -3.92; Cu -1.26 0.05 -3.92; Cu 1.26 -3.17 -2.41; Cu -1.26 -3.17 -2.41; Cu 0.00 2.22 -3.55"}, "saddle on the terrace": {"energy_over_the_terrace_site_eV": 0.105, "nearest_neighbours_A": "1 Cu at 2.28, 1 Cu at 2.31, 1 Cu at 2.59", "distance_beyond_the_edge's_row_A": -3.21, "height_over_the_edge's_row_A": 1.82, "most_displaced_atom_of_the_slab": "Cu, by 0.12 Å", "adatom's_Bader_charge_e": 0.05, "adatom's_Hirshfeld_moment_muB": 0.0, "change_in_the_work_function_eV": -0.29, "adatom's_rough_share_of_the_motion_along_the_path": 0.93, "atoms_around_the_adatom_A": "Cu 0.00 0.00 0.00; Cu -0.48 -0.84 -2.06; Cu 0.86 1.40 -1.63; Cu -1.66 1.29 -1.51; Cu 2.02 -0.77 -1.89; Cu -2.97 -0.79 -1.97; Ge -0.44 3.50 -1.20; Cu 0.81 -2.93 -2.35; Cu 3.34 1.35 -1.59; Cu 0.81 0.30 -3.87; Cu -1.72 -2.94 -2.36"}, "site at the brink": {"energy_over_the_terrace_site_eV": 0.252, "nearest_neighbours_A": "1 Cu at 2.32, 1 Cu at 2.36, 1 Ge at 2.38", "distance_beyond_the_edge's_row_A": -0.82, "height_over_the_edge's_row_A": 1.79, "most_displaced_atom_of_the_slab": "Cu, by 0.09 Å", "adatom's_Bader_charge_e": 0.06, "adatom's_Hirshfeld_moment_muB": 0.0, "change_in_the_work_function_eV": -0.37, "atoms_around_the_adatom_A": "Cu 0.00 0.00 0.00; Cu -0.05 -1.07 -2.06; Cu 1.26 1.16 -1.62; Ge -1.37 1.16 -1.55; Cu 2.44 -1.02 -1.94; Cu -2.58 -1.02 -1.97; Cu 1.20 0.11 -3.88; Cu -0.07 2.28 -3.40; Cu -1.32 0.10 -3.89; Cu 1.20 -3.16 -2.36; Cu -1.33 -3.16 -2.37"}, "saddle of the descent by a hop": {"energy_over_the_terrace_site_eV": 0.688, "nearest_neighbours_A": "1 Ge at 2.28, 1 Cu at 2.31", "distance_beyond_the_edge's_row_A": 0.91, "height_over_the_edge's_row_A": 1.62, "most_displaced_atom_of_the_slab": "Ge, by 0.12 Å", "adatom's_Bader_charge_e": 0.06, "adatom's_Hirshfeld_moment_muB": 0.0, "change_in_the_work_function_eV": -0.41, "adatom's_rough_share_of_the_motion_along_the_path": 0.98, "atoms_around_the_adatom_A": "Cu 0.00 0.00 0.00; Ge -1.39 -0.62 -1.70; Cu 1.34 -0.62 -1.78; Cu -0.01 -2.73 -2.12; Cu -0.02 0.55 -3.55; Ge 3.77 -0.63 -1.69"}, "saddle of the descent by exchange": {"energy_over_the_terrace_site_eV": 0.308, "nearest_neighbours_A": "1 Ge at 2.28, 1 Cu at 2.30, 1 Cu at 2.48, 1 Cu at 2.70", "distance_beyond_the_edge's_row_A": -0.97, "height_over_the_edge's_row_A": 1.57, "most_displaced_atom_of_the_slab": "Ge, by 0.63 Å", "adatom's_Bader_charge_e": 0.02, "adatom's_Hirshfeld_moment_muB": 0.0, "change_in_the_work_function_eV": -0.26, "adatom's_rough_share_of_the_motion_along_the_path": 0.36, "atoms_around_the_adatom_A": "Cu 0.00 0.00 0.00; Ge -0.44 1.83 -1.29; Cu 0.97 -1.01 -1.82; Cu -1.57 -0.89 -1.70; Cu 2.05 1.16 -1.34; Cu -2.86 1.24 -1.38; Cu -0.34 0.23 -3.61; Cu -0.35 -3.06 -2.12; Cu 3.43 -0.92 -1.73; Cu 0.93 2.39 -3.21"}, "site at the step's foot": {"energy_over_the_terrace_site_eV": -0.585, "nearest_neighbours_A": "1 Cu at 2.36, 1 Cu at 2.41, 1 Ge at 2.43, 1 Cu at 2.47, 1 Cu at 2.50", "distance_beyond_the_edge's_row_A": 2.1, "height_over_the_edge's_row_A": -0.13, "most_displaced_atom_of_the_slab": "Cu, by 0.13 Å", "adatom's_Bader_charge_e": 0.05, "adatom's_Hirshfeld_moment_muB": 0.0, "change_in_the_work_function_eV": -0.08, "atoms_around_the_adatom_A": "Cu 0.00 0.00 0.00; Cu 0.12 -0.97 -2.15; Cu -1.16 1.23 -1.72; Ge -1.17 -2.13 -0.09; Cu 1.36 1.20 -1.68; Cu 1.38 -2.07 -0.23; Cu -2.40 -0.93 -2.02; Cu 2.64 -0.92 -2.03; Cu 0.11 3.32 -1.32; Cu -1.14 -3.11 -2.50; Cu -1.15 0.10 -4.00"}, "saddle along the step's foot": {"energy_over_the_terrace_site_eV": -0.158, "nearest_neighbours_A": "1 Cu at 2.27, 1 Cu at 2.32, 2 Cu at 2.55", "distance_beyond_the_edge's_row_A": 2.15, "height_over_the_edge's_row_A": -0.12, "most_displaced_atom_of_the_slab": "Cu, by 0.19 Å", "adatom's_Bader_charge_e": 0.1, "adatom's_Hirshfeld_moment_muB": 0.0, "change_in_the_work_function_eV": -0.11, "adatom's_rough_share_of_the_motion_along_the_path": 0.93, "atoms_around_the_adatom_A": "Cu 0.00 0.00 0.00; Cu 0.00 1.27 -1.88; Cu 0.00 -2.31 -0.20; Cu -1.25 -0.96 -2.00; Cu 1.25 -0.96 -2.00; Cu -2.50 1.16 -1.71; Cu 2.50 1.16 -1.71; Ge -2.51 -2.18 -0.16; Ge 2.51 -2.18 -0.16; Cu -1.27 3.29 -1.36; Cu 1.27 3.29 -1.36; Cu 0.00 0.04 -4.01; Cu 0.00 -3.16 -2.51"}}, "clean_surface": {"work_function_eV": {"r²SCAN+rVV10": 4.84, "PBEsol": 4.82, "RPBE": 4.53}}, "free_atom": {"moment_muB": {"r²SCAN+rVV10": 1.0, "PBEsol": 1.0, "RPBE": 1.0}}, "run_times": ["r²SCAN+rVV10 relaxation of a bulk metal in the DFT code (1 atoms): 8 s on 8 vCPUs (AMD EPYC).", "r²SCAN+rVV10 relaxation of a clean slab (96 atoms): 801 s on 16 vCPUs (AMD EPYC).", "search for sites and paths on the learned potential PET-MAD-S v1.6.0 (97 atoms): 663 s on 8 vCPUs (AMD EPYC).", "r²SCAN+rVV10 single points that steer the search in the DFT code, 9 runs (97 atoms): 68 to 323 s each on 16 vCPUs (AMD EPYC).", "search for sites and paths on the learned potential PET-MAD-S v1.6.0, corrected to the DFT points so far, 5 runs (97 atoms): 376 to 1,029 s each on 8 vCPUs (AMD EPYC, Intel Xeon).", "r²SCAN+rVV10 points that settle a minimum, and its search for lower states, in the DFT code, 3 runs (97 atoms): 816 to 1,029 s each on 16 vCPUs (AMD EPYC).", "r²SCAN+rVV10 points that settle a saddle, and its search for lower states, in the DFT code, 5 runs (97 atoms): 1,041 to 1,360 s each on 16 vCPUs (AMD EPYC).", "r²SCAN+rVV10 single point of a clean slab, with the search for lower states, in the DFT code (96 atoms): 1,042 s on 16 vCPUs (AMD EPYC).", "r²SCAN+rVV10 states of a free atom in the DFT code (1 atoms): 31 s on 8 vCPUs (AMD EPYC).", "r²SCAN+rVV10 single points for the adatom's vibrations in the DFT code, 6 runs (97 atoms): 298 to 935 s each on 16 vCPUs (AMD EPYC, Intel Xeon).", "PBEsol relaxation of a bulk metal in the DFT code (1 atoms): 7 s on 8 vCPUs (AMD EPYC).", "PBEsol relaxation of a clean slab, 2 runs (96 atoms): 57 to 740 s each on 16 vCPUs (AMD EPYC, Intel Xeon).", "PBEsol single point of a clean slab, with the search for lower states, in the DFT code (96 atoms): 732 s on 16 vCPUs (Intel Xeon).", "PBEsol states of a free atom in the DFT code (1 atoms): 11 s on 8 vCPUs (AMD EPYC).", "PBEsol points that settle a minimum, and its search for lower states, in the DFT code, 3 runs (97 atoms): 425 to 1,039 s each on 16 vCPUs (Intel Xeon).", "PBEsol points that settle a saddle, and its search for lower states, in the DFT code, 5 runs (97 atoms): 332 to 1,042 s each on 16 vCPUs (AMD EPYC, Intel Xeon).", "RPBE relaxation of a bulk metal in the DFT code (1 atoms): 6 s on 8 vCPUs (AMD EPYC).", "RPBE relaxation of a clean slab, 2 runs (96 atoms): 78 to 775 s each on 16 vCPUs (Intel Xeon).", "RPBE single point of a clean slab, with the search for lower states, in the DFT code (96 atoms): 409 s on 16 vCPUs (AMD EPYC).", "RPBE states of a free atom in the DFT code (1 atoms): 11 s on 8 vCPUs (AMD EPYC).", "RPBE points that settle a minimum, and its search for lower states, in the DFT code, 3 runs (97 atoms): 393 to 449 s each on 16 vCPUs (AMD EPYC, Intel Xeon).", "RPBE points that settle a saddle, and its search for lower states, in the DFT code, 5 runs (97 atoms): 394 to 1,615 s each on 16 vCPUs (AMD EPYC, Intel Xeon)."]}